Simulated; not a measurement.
{"formula": "Ba3GeO5", "space_group": "P4/ncc", "property": "surface energy and band edges", "of": {"face": "(1 0 1)", "termination": "half a plane of O, with O at 0.12 Å, O at 0.23 Å, Ba2O at 1.12 Å, O at 1.38 Å, Ba2Ge2 at 1.52 Å, O at 1.65 Å, Ba2O at 1.91 Å, O at 2.80 Å, O at 2.91 Å, 2 O at 3.07 Å and O at 3.23 Å beneath it as cut"}, "method": {"name": "r²SCAN on a slab, with HSE06 for the band edges that are marked so", "program": "dft", "known_error": "In our tests on ten faces, ionisation energies were on average 0.4 eV off in HSE06 and 0.8 in r²SCAN, and up to 1.1 and 1.7 too low (MgO), and seven faces' affinities 0.3 and 0.4 eV off on average, and up to 0.9 and 1.2; the surface energy is untested."}, "notes": ["The band edges are the crystal's own, and leave out the face's states in the gap.", "The cut leaves half of one plane on each side, and a face that ends in a whole plane can have very different values.", "The cut breaks 25.7 Ba–O (2.65 to 3.22 Å) bonds per nm², for the two new faces together.", "The slab is bare and stoichiometric. A learned potential (PET-OMat) chose its cut and starting positions, from which r²SCAN relaxed it, with its middle held. A reconstruction may have been missed.", "The remaining notes are on the crystal's structure and ground state.", "The gap in r²SCAN is typically 20 to 30% too narrow, by our tests."], "caution": "Some of these results are doubtful; see the notes after them.", "values": {"surface_energy_J_per_m2": 0.72, "ionisation_energy_eV": 4.43, "electron_affinity_eV": 0.65, "ionisation_energy_hse06_eV": 5.1, "electron_affinity_hse06_eV": 0.42, "gap_at_face_eV": 2.97, "filled_surface_states_above_valence_top_eV": 0.14, "empty_surface_states_below_conduction_bottom_eV": 0.67, "tensile_surface_stress_averaged_over_directions_N_per_m": 0.3, "outer_atoms_move_out_from_slab_middle_A": {"O": -0.55}}, "structure": {"origin_choice": 2, "cell": {"a": 7.339, "c": 11.675}, "sites": [["Ba", "4c", 0.25, 0.25, -0.0009], ["Ba", "8f", 0.066, 0.934, 0.25], ["Ge", "4b", 0.75, 0.25, 0], ["O", "4c", 0.25, 0.25, 0.2752], ["O", "16g", 0.0985, 0.6356, 0.4074]], "relaxed_in": "r²SCAN", "starting_structure": "a calculated one from the Materials Project", "slab": {"atoms": 108, "thickness_A": 18.6, "surface_cell": {"a": 7.34, "b": 13.79, "gamma": 90.0}}}, "ground_state": {"method": "r²SCAN", "program": "dft", "energy_above_hull_meV_per_atom": 0, "magnetic_order": "none"}, "notes_on_the_results": {"notes": ["Relaxing moves O atoms by up to 1.4 Å, so the values are of a face that has rearranged, and may no longer end as it was cut.", "The lowest of the face's empty states lies only 1.32 eV under the vacuum level, and so may reach well outside the face."]}, "run_times": {"this_property": ["The learned potential PET-OMat, first guess at the structure, which DFT may not use (36 atoms): 7 s on 4 vCPUs (AMD EPYC).", "The learned potential PET-OMat, screening and relaxations of candidate slabs, 4 runs: from 1.7 min (at most 128 atoms, 1 face) to 11 min (at most 128 atoms, 9 faces) on 16 vCPUs (AMD EPYC), summing to 22 min.", "r²SCAN relaxation in a fixed cell, 8 runs (cell with vacuum): from 23 s (72 atoms, 9 k-points, 5 steps) to 2.8 min (108 atoms, 6 k-points, 7 steps) on 16 vCPUs, summing to 9.1 min.", "r²SCAN single point, 10 runs (cell with vacuum): from 22 s to 1.7 min (both of those: 108 atoms, 6 k-points) on 16 vCPUs, summing to 7.8 min.", "r²SCAN single point, 5 runs (36 atoms): from 26 s (3×3×3 k-mesh) to 61 s (9 k-points, cell with vacuum) on 4 vCPUs (Intel Xeon), summing to 3.4 min.", "r²SCAN single point with band energies, 4 runs (cell with vacuum): from 31 s (72 atoms, 9 k-points, bands at 16 k-points) to 6.8 min (108 atoms, 6 k-points, bands at 17 k-points) on 16 vCPUs, summing to 9.3 min.", "r²SCAN single point with band energies, 2 runs (36 atoms, bands at 1 k-point): 19 s (8 k-points) and 25 s (18 k-points) on 4 vCPUs (Intel Xeon).", "HSE06 single point, 5 runs: from 39 s (36 atoms, 8 k-points) to 3.4 min (72 atoms, 4 k-points, cell with vacuum) on 16 vCPUs, summing to 9.4 min.", "Together these used 16 vCPU-hours.", "These runs were for 4 cuts of its faces together."]}}